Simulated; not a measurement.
{"formula": "La2ScPd4Sb3", "space_group": "P-4m2", "property": "relaxed structure and formation energy", "method": {"name": "r²SCAN", "program": "dft", "known_error": "On compounds other than oxides and halides in our tests, it missed measured formation enthalpies by 0.06 eV per atom and volumes by 1.6% on average. Its competing phases and elements may have used any of our builds. Put on one zero, their energies agreed within 0.13 meV per atom in nine of ten, but about one magnetic run in fifty ended in another state."}, "notes": ["A learned potential took the relaxation's first steps, and DFT finished it. No distortion of lower symmetry was looked for, except any that an order of spins or orbitals brings, so the crystal may be unstable against one.", "The values with spin–orbit coupling rest on a further run, with no atom moved. All the others leave it out.", "The hull is built from a list of measured and predicted phases of these elements, in the same method. Most of those were relaxed by a learned potential and then loosely by DFT, which in a few left the potential's cell as it was.", "In our tests the cohesive energies of 22 transition metals missed by 0.4 eV per atom on average, and a compound carries its elements' errors in proportion.", "The states at the Fermi level are averaged over about 0.1 eV.", "A label such as Pd1 counts that element's sites, in the structure's order.", "Our list of phases has no other structure of this formula, so none was compared."], "values": {"formation_energy_eV_per_atom": -1.029, "energy_above_hull_meV_per_atom": 113, "cohesive_energy_eV_per_atom": 4.62, "band_gap_eV": 0.0, "states_at_fermi_level_per_eV_per_atom": 0.45, "unenhanced_sommerfeld_coefficient_mJ_per_K2_per_mol_of_atoms": 1.05, "density_g_per_cm3": 8.15, "volume_Å3_per_atom": 22.7, "magnetic_order": "none", "formation_energy_with_spin_orbit_eV_per_atom": -1.025, "band_gap_with_spin_orbit_eV": 0.0, "states_at_fermi_level_with_spin_orbit_per_eV_per_atom": 0.45, "dimensions_of_bonding": 3, "is_polar": false, "nearest_neighbours_Å": {"Pd–Sb": 2.62, "Sc–Pd": 2.72, "La–Sb": 3.33}, "neighbours": {"La": "6 Sb (4 at 3.33 and 2 at 3.83 Å), 8 Pd (4 at 3.40 and 4 at 3.53 Å) and 2 Sc at 3.83 Å [1 more Sb at 4.08 Å]", "Sc": "4 Pd at 2.72 Å, 4 Sb at 3.16 Å and 4 La at 3.83 Å [distorted cuboctahedron]", "Pd1 and Pd2": "4 Sb at 2.70 Å, 4 Pd at 3.16 Å and 4 La at 3.40 Å", "Pd3": "3 Sb (1 at 2.62 and 2 at 2.72 Å), 2 Sc at 2.72 Å and 4 La at 3.53 Å", "Sb1": "4 Pd at 2.72 Å, 4 Sc at 3.16 Å and 4 La at 3.83 Å [distorted cuboctahedron]", "Sb2": "5 Pd (1 at 2.62 and 4 at 2.70 Å) and 4 La at 3.33 Å"}, "lowest_mixture_of_other_formulas": [{"formula": "LaPdSb", "space_group": "P6_3/mmc", "share_of_atoms": 0.6, "formation_energy_eV_per_atom": -1.268, "structure_is_from": "the Materials Project"}, {"formula": "ScPdSb", "space_group": "F-43m", "share_of_atoms": 0.225, "formation_energy_eV_per_atom": -1.141, "structure_is_from": "the Materials Project"}, {"formula": "ScPd5Sb", "space_group": "P4/mmm", "share_of_atoms": 0.175, "formation_energy_eV_per_atom": -0.713, "structure_is_from": "OQMD"}], "energy_above_that_mixture_meV_per_atom": 113}, "structure": {"cell": {"a": 4.471, "c": 11.355}, "sites": [["La", "2g", 0, 0.5, 0.2741], ["Sc", "1a", 0, 0, 0], ["Pd", "1c", 0.5, 0.5, 0.5], ["Pd", "1d", 0, 0, 0.5], ["Pd", "2g", 0, 0.5, 0.8639], ["Sb", "1b", 0.5, 0.5, 0], ["Sb", "2g", 0, 0.5, 0.6331]], "relaxed_in": "r²SCAN", "before_relaxation": {"source": "a calculated one from the Alexandria database", "space_group": "P-4m2", "cell": {"a": 4.491, "c": 11.389}, "sites": [["La", "2g", 0, 0.5, 0.2742], ["Sc", "1a", 0, 0, 0], ["Pd", "1c", 0.5, 0.5, 0.5], ["Pd", "1d", 0, 0, 0.5], ["Pd", "2g", 0, 0.5, 0.8638], ["Sb", "1b", 0.5, 0.5, 0], ["Sb", "2g", 0, 0.5, 0.6332]]}}, "notes_on_the_results": {"notes": ["The formation energy is relative to double hcp La, hcp Sc (ferromagnetic in r²SCAN, unlike the real metal; the moments lower that metal by about 40 meV per Sc atom), fcc Pd (ferromagnetic in r²SCAN, unlike the real metal; the moments lower that metal by about 10 meV per Pd atom) and rhombohedral Sb.", "No lower state came from starting with parallel or opposed spins."]}, "run_times": {"relaxation_and_ground_state": ["The learned potential PET-MAD, first guess at the structure, which DFT may not use (10 atoms): 16 s on 4 vCPUs (AMD EPYC).", "r²SCAN single point, 8 runs: from 21 s (10 atoms, 144 k-points, light settings) to 2.8 min (20 atoms, 72 k-points, spin-polarised, light settings) on 4 vCPUs (Intel Xeon), summing to 8.0 min.", "r²SCAN single point (20 atoms, 72 k-points, spin-polarised, light settings): 52 s on 16 vCPUs (Intel Xeon).", "r²SCAN relaxation (10 atoms, 196 k-points, 4 steps): 8 s on 16 vCPUs (AMD EPYC).", "r²SCAN single point with band energies (10 atoms, 196 k-points, bands at 121 k-points): 13 s on 16 vCPUs (AMD EPYC).", "r²SCAN single point with density of states (10 atoms, 147 k-points, 1,176-point k-mesh for the density of states): 14 s on 16 vCPUs (AMD EPYC).", "r²SCAN+SOC single point with density of states (10 atoms, 147 k-points, 1,176-point k-mesh for the density of states): 1.9 min on 16 vCPUs (Intel Xeon).", "Together these used 86 vCPU-minutes."]}}